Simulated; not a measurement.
{"formula": "Ca2BiVO6", "space_group": "Cmc2_1", "property": "lattice thermal conductivity", "of": {"temperature_K": 600}, "method": {"name": "the phonons' Boltzmann equation with three-phonon, four-phonon and isotope scattering, and wave-like tunnelling between branches, on forces from r²SCAN", "program": "The DFT code, phono3py 4.13 and FourPhonon 1.3, with our own scripts for the force constants", "known_error": "In our tests near 300 K, some in PBEsol, crystals that were too anharmonic for this method or had imaginary modes came out at 0.3 to 4 times the measured value."}, "notes": ["The crystal is taken as perfectly ordered, and any mixing of its elements on one kind of site, as in a solid solution, would usually lower the conductivity, and greatly if their masses differ widely.", "An element's sites are numbered in the order in which the structure lists them.", "Wavevectors q are in the reciprocal axes of the conventional cell. After ≡ comes the shortest equivalent one.", "The vibrations are calculated without spin–orbit coupling, which can shift them with such heavy atoms."], "caution": "Some of these results are doubtful; see the notes after them.", "structure": {"cell": {"a": 8.877, "b": 11.937, "c": 5.545}, "sites": [["Ca", "8b", 0.1965, 0.1064, 0], ["Bi", "4a", 0, 0.4099, 0.0139], ["V", "4a", 0, 0.1836, 0.4523], ["O", "4a", 0, 0.0534, 0.3216], ["O", "4a", 0, 0.1825, 0.7621], ["O", "8b", 0.1525, 0.496, 0.7532], ["O", "8b", 0.1559, 0.2475, 0.3343]], "relaxed_in": "r²SCAN", "starting_structure": "a calculated one from the Materials Project"}, "values": {"conductivity_W_per_m_K": null}, "ground_state": {"method": "r²SCAN", "program": "dft", "energy_above_hull_meV_per_atom": 0, "magnetic_order": "none"}, "notes_on_the_results": {"notes": ["The conductivity isn't settled, since at 600 K the calculated widths of its phonons are on average 8.6% of their frequencies, and we trust this perturbation theory only up to 8%. The fitted force constants give no imaginary phonon.", "The solution itself came to 1.15 W/(m K), as a mean over directions. That and the figures below may be far off, and count as no values. In our tests, crystals that were too anharmonic mostly came out at 0.4 to 0.9 times their measured conductivities, but CuI at 4 times. The force constants were fitted to the forces in 70 randomly displaced supercells, with Born charges found by perturbation theory with r²SCAN.", "By direction, the solution came to 1.08 W/(m K) along a, 0.75 along b and 1.61 along c.", "The heat capacity is 2.62 MJ/(m³ K). In displacements as large as classical thermal motion's, the cubic forces are 21% of the harmonic ones. The strongest bonds set that figure, which says little of a loosely held atom. Over all the modes, most of which carry little heat, the phonons' widths are on average 8.6% of their frequencies. Four-phonon collisions make 24% of the scattering of those that carry the heat.", "Half of the heat is carried by phonons below 46 cm⁻¹, and nine tenths below 398, in a spectrum that reaches 875 and whose widest gap runs from 573 to 791. Half is carried by free paths of over 6.1 nm, in modes that hold 0.52% of the heat capacity. Half is carried by phonons that are faster than 2.4 km/s, and half by those that live longer than 2.5 ps. These medians follow whichever modes still carry the heat, so more scattering can raise them. Those figures are of the mean over directions. In the worst one, half of the heat is carried by modes that hold 0.27% of the heat capacity, and the carriers' velocities have a median component that way of 1.7 km/s, and their lifetimes a median of 1.6 ps. In the best, those are 0.58%, 2.1 km/s and 1.9 ps.", "By frequency, in steps of 50 cm⁻¹ from zero, the shares of the heat are 59, 12, 6, 2, 2, 1, 4, 3, 2 and 3%, with 5% above 500. By branch, counted from the lowest at each wavevector, the first 6 carry 15, 30, 21, 1, 2 and 2%, and the other 54 together 29%.", "These are the 8 modes with the largest shares of the heat on this mesh of 270 wavevectors, each with its number of equivalent wavevectors, its frequency, speed and lifetime, and their joint share: branch 3 at q = (0, 0, 1/9), ×2, 39 cm⁻¹, 5.3 km/s, 10 ps, 7.4%; branch 2 at q = (1/5, 0, 1/9), ×4, 32 cm⁻¹, 3.0 km/s, 13 ps, 6.2%; branch 1 at q = (0, 0, 1/9), ×2, 17 cm⁻¹, 2.5 km/s, 24 ps, 3.9%; branch 3 at q = (1/5, 0, 0), ×2, 39 cm⁻¹, 4.8 km/s, 5.0 ps, 3.6%; branch 3 at q = (1/5, 0, 1/9), ×4, 48 cm⁻¹, 3.9 km/s, 4.4 ps, 3.5%; branch 2 at q = (1/5, 0, 0), ×2, 19 cm⁻¹, 2.6 km/s, 16 ps, 3.2%; branch 2 at q = (1/5, 1/3, 1/9), ×8, 37 cm⁻¹, 2.7 km/s, 4.0 ps, 3.0%; branch 2 at q = (0, 0, 1/9), ×2, 17 cm⁻¹, 2.5 km/s, 17 ps, 2.9%. The modes nearest Γ also stand for the longer waves that the mesh misses, so their shares, and those of the lowest frequencies, depend on the mesh. The four-phonon rates are sampled at random, so the lifetime and share of a mode that is scattered mostly that way can be far off.", "It would be 20% higher without four-phonon scattering, the same with one isotope of each element, and the same by relaxation times, which treat every collision as resisting the flow. Tunnelling between modes gives 49% of it, or 0.56 W/(m K), which is left out of the shares of the heat above. Our own correction for the longest sound waves, which phono3py's mesh samples poorly, gives 8% of the conductivity. In grains of 100 nm, whose walls scatter every phonon, it is 1.07 W/(m K), or 93% as much. Of the heat in those grains, tunnelling aside, half is carried below 48 cm⁻¹ and nine tenths below 434, and the lowest three branches carry 61%. With the bulk crystal's tunnelling, the conductivity within such a grain is 1.00 W/(m K) along a, 0.73 along b and 1.46 along c. Tunnelling isn't calculated again for the mean values without four-phonon scattering, with one isotope of each element and in grains, but is held at 0.56 W/(m K).", "By the fitted force constants, the lowest optical mode at Γ is 71 cm⁻¹, moving the atoms mostly along a, with 75% of its kinetic energy on Bi and 15% on Ca; and the lowest mode of the waves that double the cell, at the zone-boundary point q = (1, 0, 0) ≡ (0, 1, 0), is 36 cm⁻¹, with 51% of its kinetic energy on Ca, 27% on O (14% on O1) and 14% on V. Under 40 cm⁻¹ the fit can be off by tens of cm⁻¹, and can hide a weak instability.", "At 600 K its phonons are strongly damped. Heat then also shifts their frequencies, which is left out, and can change the value by a third or more.", "A separate calculation of its harmonic spectrum, by frozen waves, found no imaginary mode at its own wavevectors.", "The remaining notes are on the crystal's structure and ground state.", "Without spin–orbit coupling, a wide gap in r²SCAN of an oxide of Bi is typically within about 10% of the measured edge of absorption."]}, "run_times": {"this_property": ["Drawing of randomly displaced supercells: 2 s on 4 vCPUs (AMD EPYC).", "r²SCAN single point, 66 runs: from 11 s (100 atoms, 2 k-points) to 40 s (100 atoms, 2×2×2 k-mesh) on 16 vCPUs (AMD EPYC), summing to 20 min.", "r²SCAN single point, 8 runs: from 18 s to 33 s (both of those: 60 atoms, 4 k-points) on 4 vCPUs (AMD EPYC), summing to 3.3 min.", "r²SCAN DFPT permittivity and Born charges with their ground state (20 atoms, 36 k-points, further k-points of its own for the field's response): 95 s on 4 vCPUs (Intel Xeon Platinum 8175M).", "phono3py and FourPhonon, phonon Boltzmann transport with three-phonon scattering and randomly sampled four-phonon processes, after a fit of force constants to given forces (20 atoms, 270 three-phonon q-points): 3.6 min on 16 vCPUs (AMD EPYC).", "Together these used 6.5 vCPU-hours."]}}